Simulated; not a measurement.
{"material": "amorphous Ga₃₆In₃₂Zn₃₂ oxide", "nominal_atomic_percent": {"Ga": 15.38, "In": 13.68, "O": 57.26, "Zn": 13.68}, "how_its_cells_were_made": "The learned potential PET-MAD-S 1.6 cooled 6 melts of about 102 atoms (starting temperature 3100 to 3600 K) at 69 to 79 K/ps, with its pressure corrected to DFT's, to 45% of their starting temperature, and then to 300 K in a few ps. VASP, in r²SCAN+rVV10 without spin, then relaxed each glass's atoms and volume at 0 K. Springs kept the hot anions from pairing. So fast a quench leaves more disorder than a real glass has, and the composition may really crystallise or unmix.", "cell": "Number 2 of 6. One cell's values scatter about the glass's.", "atoms_in_the_cell": {"Ga": 16, "In": 14, "O": 59, "Zn": 14}, "structure": {"method": "A learned potential's quench, last relaxed in r²SCAN+rVV10 by our DFT code.", "cubic_cell_side_angstrom": 10.811, "positions_angstrom": {"Ga": [[5.05, 2.07, 4.56], [2.53, 10.66, 8.22], [2.8, 10.17, 5.11], [6.07, 3.79, 10.12], [5.21, 6.8, 8.93], [5.89, 4.57, 5.87], [2.49, 2.92, 6.22], [2.13, 7.23, 2.88], [7.59, 9.32, 9.54], [3.7, 8.6, 0.25], [9.84, 10.29, 7.63], [8.13, 4.55, 7.78], [2.94, 2.61, 9.68], [9.64, 6.37, 2.53], [2.38, 1.82, 3.37], [7.85, 7.52, 7.09]], "In": [[6.83, 7.94, 1.73], [7.54, 0.7, 2.22], [5.51, 9.99, 6.99], [8.2, 9.26, 4.48], [0.37, 8.02, 5.23], [8.37, 5.92, 10.43], [4.94, 7.72, 4.55], [8.52, 1.85, 10.25], [10.25, 3.37, 1.86], [1.92, 7.95, 8.35], [5.17, 0.45, 10.1], [10.53, 3.85, 5.17], [10.46, 0.83, 4.65], [7.18, 4.14, 2.62]], "O": [[5.64, 1.36, 2.83], [6.58, 8.53, 5.76], [4.39, 3.26, 6.07], [9.59, 4.73, 3.46], [1.7, 1.28, 9.07], [9.96, 4.13, 7.24], [3.74, 3.03, 3.23], [6.26, 8.14, 8.31], [5.56, 4.19, 1.15], [4.27, 6.95, 10.55], [0.36, 7.12, 3.33], [8.8, 8.92, 8.21], [9.27, 10.69, 3.16], [5.12, 9.68, 0.73], [6.45, 2.01, 10.64], [1.01, 9.97, 4.72], [0.75, 2.07, 6.1], [8.29, 2.61, 1.76], [3.09, 1.3, 5.1], [6.97, 3.22, 7.1], [7.13, 5.75, 6.6], [10.51, 2.39, 0.08], [2.8, 0.24, 2.63], [6.0, 0.96, 5.83], [5.19, 7.05, 2.58], [3.66, 6.53, 7.88], [9.16, 7.78, 5.65], [0.65, 2.34, 3.27], [2.49, 8.45, 1.6], [8.83, 8.06, 2.62], [6.66, 10.69, 8.73], [2.67, 7.57, 4.62], [8.13, 3.86, 9.63], [1.19, 6.31, 9.44], [2.6, 4.17, 10.64], [7.8, 5.87, 1.7], [7.8, 7.95, 10.74], [8.19, 10.64, 0.31], [8.87, 6.26, 8.4], [6.36, 5.54, 9.54], [4.23, 0.72, 8.18], [2.09, 3.53, 7.95], [3.29, 9.53, 6.83], [0.22, 9.9, 0.45], [9.07, 2.41, 4.79], [2.61, 5.62, 2.17], [4.56, 5.73, 5.12], [1.04, 6.83, 6.78], [4.6, 3.41, 9.04], [6.32, 3.58, 4.35], [4.4, 9.7, 4.4], [10.27, 5.47, 0.93], [3.63, 1.51, 0.22], [1.87, 4.43, 5.2], [9.75, 1.06, 8.64], [9.04, 10.72, 6.0], [0.81, 9.74, 7.78], [6.72, 9.66, 2.97], [2.94, 9.34, 9.56]], "Zn": [[5.28, 2.27, 7.56], [1.3, 5.4, 0.4], [2.84, 5.09, 8.91], [4.75, 10.36, 2.62], [4.6, 2.51, 1.51], [0.32, 0.66, 10.26], [10.73, 5.78, 8.04], [4.38, 5.72, 1.26], [1.58, 10.18, 1.63], [9.49, 9.5, 1.46], [2.77, 6.09, 6.07], [3.31, 4.79, 3.82], [7.78, 1.75, 5.97], [0.24, 2.48, 7.98]]}}, "density": {"method": "The volume that VASP's r²SCAN+rVV10 gave after the learned potential's quench.", "known_error": "It was 4% from the measured density (root mean square) in 45 oxide glasses and dense films.", "g_per_cm3": 6.02}, "thermal_conductivity": {"method": "Calculated by the harmonic theory of Allen and Feldman, in r²SCAN+rVV10 without spin, by our plane-wave PAW DFT code. That relaxed the cell's atoms again at its volume, to 0.003 eV/Å, and found its force constants by perturbation theory, at 500 eV and Γ. They were interpolated to 4×4×4 wavevectors, with the long-ranged forces of the Born charges. A mode's diffusivity sums its couplings to the others by the heat flux, and we gave that sum's delta function a Gaussian's standard deviation of 0.97 meV, which is four spacings of the lower half of the modes. The modes have Bose–Einstein statistics, and the structure is frozen at every temperature. Anharmonicity, the long free paths of sound waves, any electrons' heat and a film's interfaces are left out.", "known_error": "It usually reads low, and it failed its check on films. For about 55 bulk oxide glasses at room temperature, it gave a median 0.8 of the measured value, and 0.65 to 1.1 for eight in ten. About a quarter of those were measured as diffusivities, which we multiplied by our own heat capacities. For 19 oxide and nitride films the median was 0.8 too, but that range was 0.5 to 1.6, and it predicted the changes between one laboratory's films no better than assuming none. In–Zn and In–Ga–Zn oxides read 0.45 to 0.75, and no oxide of Hf or Zr could be checked. Other temperatures are nearly unchecked, and the cold values can be much lower still, as Si₃N₄'s was at 100 K.", "at_300_k_w_per_m_k": 0.829, "along_x_y_and_z_at_300_k_w_per_m_k": [0.849, 0.856, 0.781], "by_temperature_w_per_m_k": {"100 K": 0.472, "150 K": 0.619, "200 K": 0.717, "250 K": 0.783, "300 K": 0.829, "400 K": 0.883, "500 K": 0.913, "600 K": 0.93}}, "dielectric_response": {"method": "Perturbation theory in r²SCAN+rVV10 by our DFT code, on a shifted 2×2×2 mesh, with the ions' part from the harmonic modes at Γ. One soft mode can dominate that part in a cell.", "known_error": "These weren't themselves checked against measurements. In 356 oxide cells both constants were a median 2% above those of a method in VASP, whose static constant erred by about 25% against measured oxides. That one was 1.6 to 1.8 times too high for five of nine films with much La or Zr, and only 0.4 to 0.6 of the four highest measured constants, those of Nb₂O₅, SrTa₂O₆, LaLuO₃ and a bismuth borate.", "electronic_dielectric_constant": 4.15, "static_dielectric_constant": 14.5, "mean_born_charges_e": {"Ga": 3.0, "In": 3.21, "O": -2.08, "Zn": 2.12}}, "run_times": ["r²SCAN+rVV10 relaxation, perturbation theory with a field and Allen–Feldman sums in our DFT code (103 atoms): 735 s on 16 vCPUs (AMD EPYC)."]}